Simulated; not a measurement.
{"property": "core-level binding energies and their shifts (XPS)", "surface": "Si₀.₅Ge₀.₅(100)-(2×1), with one Cl on each dimer atom", "species": "SiH3(NSi2H6) (trisilylamine), after a reaction on the surface. It is split into ClH8NSi3 (with Cl from the slab, with no bond to the surface) and H (bonded to the surface's Ge). Within the adsorbate 1 Si–H bond opened. Within the slab 1 Ge–Cl bond opened.", "structure_from": "r²SCAN+rVV10 in our DFT code relaxed it, after a search with a learned potential. That search was for the whole adsorbate and met this product on the way, so other products may lie lower, and the barrier to it wasn't calculated. In that functional it lies at -0.83 eV from the clean slab and the free adsorbate.", "series": ["Core levels of the products of the adsorption of the monoaminosilanes on Si₀.₅Ge₀.₅(100)-(2×1), with one Cl on each dimer atom, changing the amino group", "Core levels of the products of the adsorption of SiH3(NSi2H6) on the Cl-ended (100) faces of Si and Ge, changing the share of Ge", "Core levels of the products of the adsorption of SiH3(NSi2H6) on Si₀.₅Ge₀.₅(100), changing how the surface is ended"], "slab": "The slab was cut from the bulk crystal, with 7 atomic layers and an H-capped back. The lowest 2 layers and their H are held. Here its cell has 31 Si, 28 Ge, 25 H, 8 Cl and N in all, on 1.22 nm², which makes 0.82 of the added species per nm². The alloy is one random arrangement, with each layer half Ge and every dimer Si–Ge, whereas Ge gathers at a real face.", "definition": "A binding energy is the energy that takes one electron out of that atom's core shell, with the other electrons relaxed and the nuclei held, as in the main line of an X-ray photoelectron spectrum (XPS). It counts from the clean face's vacuum level, with the substrate's own lines held where they are on the clean face, as spectra are aligned in practice. A measured spectrum counts from the sample's Fermi level, and so lies several eV lower, so it's the distances between the lines here, the substrate's included, that compare with one. A shift is this line less the other, so that a positive one is a higher binding energy. Its initial-state part is the change in the depth of the shell's Kohn–Sham level without a hole, and its final-state part is the rest, which is negative where the hole is better screened. Satellites, multiplets and vibrations are left out.", "method": "Plane-wave PAW DFT in VASP 6.6.1, in r²SCAN, HSE06 and PBEsol, all on that one structure, with a cutoff of 450 eV, real-space projectors, Gaussian smearing of 0.05 eV, a shifted 2×2 mesh, and the Coulomb kernel cut off across the vacuum. The PAW files are Si_GW, Ge_d, H, Cl_GW and N_GW. Each energy is the difference of two self-consistent total energies, with and without the hole (ΔSCF). The hole is spherical and has no spin, and the rest of the core is frozen. The runs have no spin. The electron leaves the slab. Our own classical correction turns the thin slab, with a hole in every cell, into a thick solid with one hole. It treats the hole as a charge in a layered dielectric (after Komsa and Pasquarello, Phys. Rev. Lett. 110, 095505, 2013), whose permittivity is the slab's own answer to a field in r²SCAN. With a hole the bands' fillings are held, with few or no empty bands, so VASP's warnings of too few bands and of their order are expected. The energy is minimised until a step gains under 3 meV, or for at most 16 steps (twice, if those still gain over 30), in PBEsol from the ground state's orbitals, and then in each other functional from the last one's. That aims at the state which grows out of the ground state, though where the hole pulls an empty level down, electrons can drift into it. Ge's 3d shell is in the valence, so a hole in its 3p shell stands in for one in 3d. HSE06 took one point of that mesh, plus r²SCAN's change from there to the whole mesh. Charges are Bader's, from critic2, and count the hole's own. They're only a rough guide to a shift, since a hole makes its atom's basin swell, and the border between two atoms of one element moves easily. So a species' gain of Bader electrons overstates what the hole draws from the slab, most of all where its atom is bonded to the surface. A bond here is a distance within about 0.4 Å of the sum of two covalent radii. For H that is 0.3 Å, so a line's fragment may be named without an H that bridges to the surface.", "scale": "The calculation gives only differences, so each functional is made to match one measured line of each element, which no shift depends on: Si 2p3/2 at 107.1 eV in SiH4 gas (our estimate from the 107.3 eV that Ozaki et al., 2016 give for Si 2p, which we take for the doublet's centre); N 1s at 405.52 eV in NH3 gas (as given by Jana and Herbert, 2023); Cl 2p3/2 at 207.39 eV in HCl gas (as given by Beach, 1985); Ge 3d5/2 at 36.85 eV in GeH4 gas (our estimate from the unresolved doublet's 36.9 eV in Perry and Jolly, 1973, on a later calibration).", "known_errors": "Our lab check was on bare and ended faces of Si, Ge, diamond and SiC, small organic molecules on Si and Ge, and bare III–V faces. r²SCAN missed 31 measured shifts between two lines of one element in one sample by 0.12 eV on average, or 25% of their mean size (HSE06 by 0.12 eV and PBEsol by 0.14 eV), and by 0.6 at most, and had the right sign in 24 of the 25 of 0.2 eV or more. It missed 6 distances between lines of unlike elements by 0.17 eV on average, or 0.06% (HSE06 by 0.16 eV and PBEsol by 0.24 eV), and by 0.3 at most. In a change of those from one species or surface to another it missed by 0.23 eV, or 25% of the changes' mean size. That met our own marks. It had no case like this one, with such a species on this sort of substrate, so these values' errors may be larger. On the molecules by which we chose the PAW files, r²SCAN's shifts differed on average from those of all-electron PySCF, whose whole core relaxes, by 0.18 eV for Si (7%; 6 molecules; 0.11 eV in the final-state part alone), 0.04 eV for N (1%; 8 molecules; 0.02 eV in the final-state part alone), 0.09 eV for Cl (3%; 7 molecules; 0.03 eV in the final-state part alone) and 0.04 eV for Ge (1%; 5 molecules; 0.10 eV in the final-state part alone). In tests on a few insulators and semiconductors, a line moved by 0.03 eV on average and 0.16 at most with the holes twice as far apart, at the same coverage (21 holes, in PBEsol); by 0.03 eV on average and 0.10 at most with a thicker slab (9 holes, in PBEsol); by 0.01 eV on average and 0.08 at most with a finer k-mesh (15 holes, in PBEsol); by 0.03 eV on average and 0.13 at most with a cutoff of 600 eV and exact projectors (9 holes, in r²SCAN). Between our thin slabs of one compound, the distance of the substrate's own lines from each other varies by up to about 0.4 eV (0.7 in SrTiO₃). No shift of a surface species from a free molecule was checked against measurements, and such a one also has the error of the face's vacuum level. The lines are for this coverage, and include the field of the species in the other cells. In three PBEsol tests outside metals, a quarter of the coverage moved a line by 0.14 to 0.37 eV, or 14 to 27% of the species' change to the vacuum level. A line also depends on its structure: bonds 0.02 Å shorter moved one molecule's Hf 4f by 0.22 eV.", "substrate": {"about": "Its own lines are of a hole on one atom near the clean slab's middle, which is only 6 Å under its outermost atoms, moved by their initial-state shifts to the mean of that element's atoms there.", "binding_energy_eV": {"Si 2p3/2": {"r²SCAN": 105.31, "HSE06": 105.43, "PBEsol": 105.36}, "Ge 3d5/2": {"r²SCAN": 34.98, "HSE06": 35.11, "PBEsol": 34.96}}, "standard_deviation_of_those_atoms'_levels_in_r²SCAN_eV": {"Si": 0.14, "Ge": 0.1}, "electronic_permittivity_in_the_slab's_middle_in_r²SCAN": 12.4, "change_of_the_vacuum_level_from_the_clean_face's_in_r²SCAN_eV": -0.3}, "lines": [{"line": "Si 2p3/2", "atom": "Si1", "which_is": "Si in H8NSi3, bonded to 2 H and N, and to Cl of the surface", "atoms_like_it_with_itself": 1, "bond_lengths_ang": {"H": [1.48, 1.48], "N": [1.71], "surface Cl": [2.07]}, "height_over_the_clean_face's_outermost_heavy_atom_ang": 3.9, "binding_energy_eV": {"r²SCAN": 107.18, "HSE06": 107.22, "PBEsol": 107.04}, "shifts": [{"from": "the substrate's own line", "eV": {"r²SCAN": 1.87, "HSE06": 1.78, "PBEsol": 1.67}, "initial-state_part_in_r²SCAN_eV": -0.39, "final-state_part_in_r²SCAN_eV": 2.26}, {"from": "free SiH3(NSi2H6)'s Si bonded to 3 H and N", "eV": {"r²SCAN": 0.02, "HSE06": 0.07, "PBEsol": -0.07}, "initial-state_part_in_r²SCAN_eV": 1.12, "final-state_part_in_r²SCAN_eV": -1.1}], "in_r²SCAN": {"bader_charge_without_and_with_the_hole_e": [2.81, 2.23], "species'_gain_of_bader_electrons_with_the_hole": 0.39, "correction_for_the_hole's_images_already_included_eV": 3.56}}, {"line": "N 1s", "atom": "N2", "which_is": "N in H8NSi3, bonded to 3 Si", "atoms_like_it_with_itself": 1, "bond_lengths_ang": {"Si": [1.71, 1.74, 1.75]}, "height_over_the_clean_face's_outermost_heavy_atom_ang": 3.2, "binding_energy_eV": {"r²SCAN": 403.24, "HSE06": 403.26, "PBEsol": 403.33}, "shifts": [{"from": "free SiH3(NSi2H6)'s N bonded to 3 Si", "eV": {"r²SCAN": -0.63, "HSE06": -0.61, "PBEsol": -0.68}, "initial-state_part_in_r²SCAN_eV": 0.47, "final-state_part_in_r²SCAN_eV": -1.1}], "in_r²SCAN": {"bader_charge_without_and_with_the_hole_e": [-2.31, -1.73], "species'_gain_of_bader_electrons_with_the_hole": 0.1, "correction_for_the_hole's_images_already_included_eV": 3.49}}, {"line": "Si 2p3/2", "atom": "Si3", "which_is": "Si in H8NSi3, bonded to 3 H and N", "atoms_like_it_with_itself": 2, "bond_lengths_ang": {"H": [1.48, 1.48, 1.48], "N": [1.74]}, "height_over_the_clean_face's_outermost_heavy_atom_ang": 2.7, "binding_energy_eV": {"r²SCAN": 106.28, "HSE06": 106.3, "PBEsol": 106.2}, "shifts": [{"from": "the substrate's own line", "eV": {"r²SCAN": 0.97, "HSE06": 0.87, "PBEsol": 0.83}, "initial-state_part_in_r²SCAN_eV": -1.22, "final-state_part_in_r²SCAN_eV": 2.19}, {"from": "free SiH3(NSi2H6)'s Si bonded to 3 H and N", "eV": {"r²SCAN": -0.88, "HSE06": -0.85, "PBEsol": -0.91}, "initial-state_part_in_r²SCAN_eV": 0.29, "final-state_part_in_r²SCAN_eV": -1.17}], "in_r²SCAN": {"bader_charge_without_and_with_the_hole_e": [2.74, 2.02], "species'_gain_of_bader_electrons_with_the_hole": 0.07, "correction_for_the_hole's_images_already_included_eV": 3.4}}, {"line": "Cl 2p3/2", "atom": "Cl4", "which_is": "surface Cl bonded to Si of the species", "atoms_like_it_with_itself": 1, "bond_lengths_ang": {"species Si": [2.07]}, "height_over_the_clean_face's_outermost_heavy_atom_ang": 2.4, "binding_energy_eV": {"r²SCAN": 204.99, "HSE06": 204.97, "PBEsol": 204.94}, "in_r²SCAN": {"bader_charge_without_and_with_the_hole_e": [-0.77, 0.01], "correction_for_the_hole's_images_already_included_eV": 3.42}}, {"line": "Ge 3d5/2", "atom": "Ge5", "which_is": "surface Ge bonded to H and 3 Si", "atoms_like_it_with_itself": 1, "bond_lengths_ang": {"H": [1.53], "Si": [2.4, 2.4, 2.45]}, "height_over_the_clean_face's_outermost_heavy_atom_ang": -2.0, "binding_energy_eV": {"r²SCAN": 35.1, "HSE06": 35.23, "PBEsol": 35.06}, "shifts": [{"from": "the substrate's own line", "eV": {"r²SCAN": 0.12, "HSE06": 0.11, "PBEsol": 0.1}, "initial-state_part_in_r²SCAN_eV": -0.12, "final-state_part_in_r²SCAN_eV": 0.24}], "in_r²SCAN": {"bader_charge_without_and_with_the_hole_e": [0.07, -0.56], "correction_for_the_hole's_images_already_included_eV": 2.58}}], "agreement_of_the_functionals": {"shifts_whose_sign_they_agree_on": 4, "shifts_whose_sign_they_disagree_on": 0, "other_shifts_within_0.1_eV_of_zero_in_one_or_more": 2, "their_mean_span": "0.10 eV, or 14% of the shifts' mean size"}, "clean_face's_top_atoms'_binding_energies_in_r²SCAN_eV": ["Cl bonded to Ge, 0.1 Å deep: 204.16", "Si bonded to Cl and 3 Ge, 2.0 Å deep: 106.12", "Ge bonded to Cl, 2 Ge and Si, 2.0 Å deep: 35.53", "Cl bonded to Si, 0.1 Å deep: 204.76", "Si bonded to Cl, Si and 2 Ge, 2.1 Å deep: 106.08", "Ge bonded to Cl, 2 Si and Ge, 2.1 Å deep: 35.53", "Ge bonded to Cl and 3 Si, 2.1 Å deep: 35.52", "Si bonded to Cl, 2 Si and Ge, 2.1 Å deep: 106.07"], "structure": {"about": "In Å, with z along the outward normal. The atoms with lines are numbered, and the rest of the species and the slab's nearest atoms follow.", "cell_ang": [[11.067, 0.0, 0.0], [0.0, 11.067, 0.0], [0.0, 0.0, 26.0]], "atoms": ["Si1 0.00 0.00 0.00", "N2 -0.66 -1.45 -0.63", "Si3 -2.31 -1.51 -1.20", "Cl4 0.42 1.37 -1.49", "Ge5 3.50 0.81 -5.89", "H 1.28 -0.31 0.67", "H -0.95 0.67 0.90", "Si 0.35 -2.87 -0.77", "H -3.00 -0.29 -0.70", "H -2.38 -1.53 -2.68", "H -2.97 -2.73 -0.68", "H 0.41 -3.60 0.52", "H -0.25 -3.76 -1.80", "H 1.72 -2.47 -1.16", "H 3.08 1.17 -4.46", "Si 1.72 -0.13 -7.20", "Si 4.48 2.61 -7.13", "Si 5.23 -0.92 -5.88", "Cl 0.37 -1.25 -4.02", "Cl -2.58 -4.38 -3.88", "Cl -2.52 1.44 -3.89", "Cl 5.73 -1.47 -3.97", "Cl 2.97 -4.13 -3.86"]}, "run_times": ["the ground state of a slab in VASP, in PBEsol and then r²SCAN, with its answer to a field (93 atoms): 1,035 s on 16 vCPUs (Intel Xeon).", "the ground state of a slab in VASP, in PBEsol and then r²SCAN and then HSE06 (93 atoms): 1,515 s on 16 vCPUs (AMD EPYC).", "a core hole of a slab in VASP, in PBEsol and then r²SCAN, 5 runs (93 atoms): 428 to 610 s each on 16 vCPUs (AMD EPYC, Intel Xeon).", "a core hole of a slab in VASP, in PBEsol and then r²SCAN and then HSE06, 5 runs (93 atoms): 837 to 1,063 s each on 16 vCPUs (AMD EPYC, Intel Xeon)."]}